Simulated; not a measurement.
{"formula": "CuSn2SeS3", "space_group": "R-3m", "property": "Bader charges", "method": {"name": "r²SCAN, with Bader's analysis of the density", "program": "our DFT code", "known_error": "In our tests on over 100 crystals, our DFT code's and VASP's mean charges of an element differed by 0.01 e in the median, and by about 0.3 e at most, in perchlorates, where our DFT code's match a calculation with all the electrons."}, "notes": ["A Bader charge is not an oxidation state: in a salt it's usually smaller, and in an alloy it also counts how the atoms share the space.", "Our own script averages the atoms' charges, and gives any maximum of the density on a bond between two like atoms of a non-metal or metalloid to those atoms.", "Electrons between the atoms, as in an electride, count as an atom's unless the density has a maximum there.", "The values leave out spin–orbit coupling."], "caution": "The crystal's structure or ground state is in some doubt; see the notes after the results.", "structure": {"cell": {"a": 7.579, "c": 18.628}, "sites": [["Cu", "6c", 0, 0, 0.3924], ["Sn", "3a", 0, 0, 0], ["Sn", "9d", 0.5, 0, 0.5], ["Se", "6c", 0, 0, 0.2554], ["S", "18h", 0.1649, 0.8351, 0.0863]], "relaxed_in": "r²SCAN", "starting_structure": "a calculated one from the Alexandria database"}, "values": {"mean_charges_e": {"Cu": 0.58, "Sn": 1.41, "Se": -0.72, "S": -0.89}, "mean_basin_volumes_Å3": {"Cu": 14.7, "Sn": 16.8, "Se": 29.5, "S": 25.6}}, "ground_state": {"method": "r²SCAN", "program": "our DFT code", "energy_above_hull_meV_per_atom": 50, "magnetic_order": "none"}, "notes_on_the_results": {"notes": ["The remaining notes are on the crystal's structure and ground state.", "Started from a learned potential's guess instead, DFT relaxes the crystal into another form, with space group R-3m and 24.22 Å³ per atom, which is 25 meV per atom lower, and which the energy above the hull doesn't count."]}, "run_times": {"this_property": ["Our DFT code, r²SCAN single point with Bader charges (14 atoms, 7×7×7 k-mesh): 13 s on 16 vCPUs (AMD EPYC)."]}}